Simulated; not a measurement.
{"step": "H2O* → OH* + H*", "face": "CoSi(100)", "about": "Part of a network of reactions for the thermal atomic layer deposition of CoSi on itself. The slab was cut from the crystal at rev-vdW-DF2's lattice (a = 4.419 Å), and is 7.5 Å thick, with its lowest 50% of atoms held and Co and Si outermost. In rev-vdW-DF2 it had the lowest surface energy, by only 1 to 3%, of 29 endings of 6 low-index faces that aren't polar, each in its smallest cell, at chemical potentials midway between those of the film's equilibria with its two neighbouring solids. In rev-vdW-DF2's tests of this slab with Cl, CO and an adatom, a finer k-mesh than the energies' moved an energy of adsorption by up to 0.008 eV (0.5%), a wider cell (where the site was the same) by 0.005 eV (0.3%), and more held layers by 0.01 eV (0.7%), where the percentages are of those energies' mean size. The clean slab has no moment in rev-vdW-DF2, but r²SCAN+rVV10 has a magnetic state that is 20 meV an atom lower, which isn't used.", "method": "Plane-wave PAW DFT in our DFT code. rev-vdW-DF2 made the structures and vibrations, from starts that learned potentials proposed, and r²SCAN+rVV10, optB88-vdW and RPBE are single points on those structures. optB88-vdW is close kin to rev-vdW-DF2, so their agreement shows little, and RPBE has no dispersion, so it binds large fragments too weakly. A star marks what is adsorbed. Each fragment is alone in its cell on a clean face, where a film that grows is crowded and rough. Energies are electronic, with no zero-point energy unless they say so. The slab is Co48Si48, with its lowest 48 atoms held, in a cell of 1.17 nm² by 22.5 Å, with a dipole correction. Its k-mesh is 2×2 shifted for structures and 3×3 for energies, which are extrapolated from a Gaussian smearing of 0.2 eV. Each energy had a search for lower electronic states. rev-vdW-DF2's also tested for a magnet, and the other methods have spin only where it found one. Wavenumbers are with the slab held still, so by the reduced mass the stretch of a bond to one of its atoms is too low, by up to about half where that atom is much the lighter. Reactants and products are each at their lowest found, and apart, from runs that aren't among those timed here. Free molecules and solids were relaxed in rev-vdW-DF2 too, in cells and meshes of their own, and each method has one cutoff for them and the slab. Atoms count as bonded within 1.22 times the sum of their covalent radii plus 0.1 Å, and hollows of different stacking aren't told apart.", "search": "The learned potential PET-MAD began 18 scans and 40 guesses with the bonds half made, and refined the lowest, which it also tried at 24 other places. Another learned potential climbed from 32 copies of the lowest tops. DFT tried 3 of the lowest paths, and a lower one may exist. Moves between sites and conformers are taken to be faster than the step. One calculator jumped between all these structures, which is the likely cause of any warning on its trajectory's energy.", "known_errors": ["Against 15 barriers of small molecules on Ru, Rh, Ir and NiAl, derived from measurements (three are those of functionals that match molecular beams, one of them RPBE), the mean absolute error was 0.41 eV (46% of the mean size) in rev-vdW-DF2, 0.50 (55%) in r²SCAN+rVV10, 0.35 (39%) in optB88-vdW and 0.16 (18%) in RPBE. On average rev-vdW-DF2 put the 7 from the gas 0.56 eV (77%) too low, the 5 splittings on the surface 0.29 eV (31%) too low and the 3 recombinations 0.28 eV (22%) too high. In rev-vdW-DF2, 29 differences between them of over 0.2 eV (0.87 on average) were 58% off, and 86% had the right sign. So rev-vdW-DF2 missed our pass mark (0.2 eV and 25%, with differences under 50% off and 85% right in sign). RPBE met it. Trends between faces are barely tested. No measured case had a halogen, a precursor or a large ligand, or was on Mo or a silicide.", "A random 162 steps were searched again on PET-MAD alone, about three times as hard and from another seed. In rev-vdW-DF2 its top was over 0.1 eV lower (about 14% of a typical barrier) in 24, and that much higher in 11. Only 10 of the lower ones were converged saddles that lead to the products, and those were at most 0.5 eV lower.", "As a test of the program alone, VASP made r²SCAN+rVV10 single points on the same structures for 1099 steps of smaller fragments without spin. Its barriers differed from our DFT code's by a mean 0.004 eV (0.6% of their mean size), and by at most 0.03."], "outcome": "The top is a saddle that was converged on DFT's forces, with a negative curvature along its mode. DFT relaxations from its two sides gave the structures before and after it. Those could stop at 0.05 eV/Å, so either may be a shelf and no true minimum.", "top_above_the_reactants_eV": {"rev-vdW-DF2": 0.86, "r²SCAN+rVV10": 0.97, "optB88-vdW": 0.9, "RPBE": 0.93, "range": "0.11 eV, 12% of their mean size (0.11 eV without RPBE)"}, "top_above_the_free_molecule_eV": {"rev-vdW-DF2": 0.18, "r²SCAN+rVV10": 0.12, "optB88-vdW": 0.22, "RPBE": 0.63, "range": "0.51 eV, 177% of their mean size (0.10 eV without RPBE)", "signs": "agree"}, "reaction_energy_eV": {"rev-vdW-DF2": -0.4, "r²SCAN+rVV10": -0.42, "optB88-vdW": -0.42, "RPBE": -0.35, "range": "0.07 eV, 18% of their mean size (0.02 eV without RPBE)", "signs": "agree"}, "rates": {"about": "By transition-state theory, at kT/h over the highest in free energy of the top and the two sides, with no tunnelling, diffusion or count of equivalent paths. Where two fragments meet, a constant is per site, and is to be multiplied by both coverages. The adsorbate's atoms vibrate harmonically on a rigid slab, with imaginary modes and those under 50 cm⁻¹ raised to that, which understates the entropy of what is loosely bound.", "°C": [200, 300, 400], "forward": {"rev-vdW-DF2_zero_point_change_to_the_top_eV": -0.18, "rev-vdW-DF2_prefactor_over_the_top_at_300_°C_per_s": "1.6e+12", "log10_rate_constant_per_s": {"rev-vdW-DF2": [4.9, 6.2, 7.1], "r²SCAN+rVV10": [3.8, 5.2, 6.3], "optB88-vdW": [4.6, 5.9, 6.9], "RPBE": [4.2, 5.6, 6.6], "range": [1.1, 1.0, 0.8], "range_without_RPBE": [1.1, 1.0, 0.8]}}, "backward": {"rev-vdW-DF2_zero_point_change_to_the_top_eV": -0.06, "rev-vdW-DF2_prefactor_over_the_top_at_300_°C_per_s": "1.2e+13", "log10_rate_constant_per_s": {"rev-vdW-DF2": [0.3, 2.6, 4.2], "r²SCAN+rVV10": [-1.2, 1.4, 3.2], "optB88-vdW": [-0.4, 2.0, 3.7], "RPBE": [0.0, 2.4, 4.0], "range": [1.5, 1.2, 1.0], "range_without_RPBE": [1.5, 1.2, 1.0]}}, "from_the_gas": {"about": "Of an ideal gas that is trapped at every collision, and then either leaves or takes this step, on 15 sites a nm².", "collisions_per_site_and_s_at_10_Pa": [19000.0, 17000.0, 16000.0], "log10_chance_per_collision": {"rev-vdW-DF2": [-4.1, -3.9, -3.7], "r²SCAN+rVV10": [-3.4, -3.3, -3.2], "optB88-vdW": [-4.5, -4.2, -3.9], "RPBE": [-8.8, -7.8, -7.0], "range": [5.4, 4.5, 3.8], "range_without_RPBE": [1.1, 0.9, 0.7]}}}, "in_rev-vdW-DF2": {"apart": {"H2O*": "O to 1 Co", "H*": "H to 1 Co and 1 Si", "OH*": "O to 1 Co and 1 Si"}, "along_the_path": {"before": {"eV_against_the_top_on_the_structures_mesh": -0.48, "parting_O1–H2_Å": 0.98, "bonded": "O to 1 Si"}, "top": {"eV_against_the_top_on_the_structures_mesh": 0.0, "parting_O1–H2_Å": 1.27, "bonded": "O to 1 Si; H to 1 Co"}, "after": {"eV_against_the_top_on_the_structures_mesh": -1.12, "parting_O1–H2_Å": 2.57, "bonded": "O to 1 Co and 1 Si; H to 1 Co and 1 Si"}}, "at_the_top": {"bonds_to_the_slab_Å": {"O1–Si(s)": [1.86], "H2–Co(s)": [1.78]}, "own_bonds_Å": {"O1–H3": 0.98}, "bader_charge_e": -0.4, "bader_charges_e": {"O1": -1.22, "H2": 0.25, "H3": 0.56}, "work_function_eV": {"clean": 4.79, "with_it": 4.68}, "d_band_centre_of_the_bonded_atoms_when_clean_eV": -1.05, "largest_move_of_a_slab_atom_Å": 0.1, "wavenumbers_cm-1": "1201i 137 205 415 471 750 976 1150 3508", "structure_Å": "O1 0.00 0.00 1.80; H2 -0.67 0.92 1.24; H3 -0.64 -0.73 1.97; Si(s) 0.66 -0.11 0.07; Co(s) -0.44 2.13 -0.06"}}, "notes": ["No barrier was sought between the gas and its adsorbed state."], "notes_on_the_results": {"doubts": ["OH* has a moment, but r²SCAN+rVV10 would make the whole slab a magnet. So that method ran without spin, and its energy includes rev-vdW-DF2's change with spin, of -0.00 eV."]}, "run_times": ["a search for a fragment's poses with the learned potential PET-MAD (99 atoms): 187 s on 16 vCPUs (AMD EPYC).", "a search for a step's saddles with the learned potential PET-MAD (99 atoms): 1,759 s on 16 vCPUs (AMD EPYC).", "rev-vdW-DF2 search for a saddle and its ends in our DFT code, with the learned potential PET-MAD choosing the steps (99 atoms): 1,036 s on 16 vCPUs (AMD EPYC).", "rev-vdW-DF2 relaxation of a slab in our DFT code (96 atoms): 26 s on 16 vCPUs (AMD EPYC).", "rev-vdW-DF2 single point on a slab in our DFT code, with a search for lower electronic states, 3 runs (96 to 99 atoms): 20 to 791 s each on 16 vCPUs (AMD EPYC).", "r²SCAN+rVV10 single point on a slab in our DFT code, with a search for lower electronic states, 2 runs (96 to 99 atoms): 140 to 236 s each on 16 vCPUs (AMD EPYC).", "optB88-vdW single point on a slab in our DFT code, with a search for lower electronic states, 2 runs (96 to 99 atoms): 38 to 72 s each on 16 vCPUs (AMD EPYC).", "RPBE single point on a slab in our DFT code, with a search for lower electronic states, 2 runs (96 to 99 atoms): 33 to 45 s each on 16 vCPUs (AMD EPYC).", "searches for saddles and their ends with a learned potential, and not DFT (99 atoms): 11 s on one shared H100.", "rev-vdW-DF2 force constants of an adsorbate by finite differences in our DFT code (99 atoms): 435 s on 16 vCPUs (AMD EPYC)."]}